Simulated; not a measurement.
{"formula": "Ag3FeF7", "space_group": "Cm", "property": "magnetic ground state among collinear orders", "method": {"name": "r²SCAN+U (U = 2.5 eV on Fe)", "program": "dft", "known_error": "On oxides and halides with a U in our tests, it told rightly whether a magnet has a net moment or is an antiferromagnet in 158 of 184, missed measured ordered moments by 0.3 μB on average, and gave an order to 10 of 11 that really have none. Its competing phases and elements may have used any of our builds. Put on one zero, their energies agreed within 0.13 meV per atom in nine of ten, but about one magnetic run in fifty ended in another state."}, "notes": ["The moments are spins alone, and a site's is that within a sphere whose radius is about 0.4 of its atom's shortest bond.", "A label such as Ag2 counts that element's sites, in the structure's order.", "In our tests on five chlorides and bromides, the gap in r²SCAN with a U was up to 1.5 eV too narrow. We have tested no fluoride, whose gap may be several eV too narrow."], "caution": "Some of these results are doubtful; see the notes after them.", "structure": {"cell": {"a": 7.988, "b": 7.495, "c": 6.002, "beta": 122.99}, "sites": [["Ag", "2a", 0, 0, 0], ["Ag", "4b", 0.0105, 0.2532, 0.5564], ["Fe", "2a", 0.5079, 0, 1.0563], ["F", "2a", 0.3519, 0, 0.2154], ["F", "2a", 0.6214, 0, 0.8317], ["F", "2a", 1.006, 0, 0.3991], ["F", "4b", 0.1747, 0.3153, 0.2946], ["F", "4b", 0.3447, 0.1969, 0.8261]], "relaxed_in": "r²SCAN+U (U = 2.5 eV on Fe)", "starting_structure": "a calculated one from the Alexandria database"}, "values": {"magnetic_order": "ferrimagnetic", "kind_of_order_is_decided_in_this_method": true, "net_moment_μB_per_formula_unit": 4.0, "magnetisation_T": 0.31, "site_moments_μB": {"Ag2": -0.29, "Fe": 4.04, "F1": 0.09, "F2": 0.03, "F3": -0.17, "F4": 0.07, "F5": 0.05}, "list_of_orders": [{"order": "parallel spins on Fe with Ag2 opposed", "energy_meV_per_magnetic_atom": -67}, {"order": "spins opposed in all of the Fe–Fe pairs at 5.47 Å and none at 5.99 Å", "energy_meV_per_magnetic_atom": -65}, {"order": "spins opposed in all of the Fe–Fe pairs at 5.47 Å and all at 5.99 Å", "energy_meV_per_magnetic_atom": -40}, {"order": "spins opposed in none of the Fe–Fe pairs at 5.47 Å and all at 5.99 Å", "energy_meV_per_magnetic_atom": -40}, {"order": "parallel spins", "energy_meV_per_magnetic_atom": 0}]}, "ground_state": {"method": "r²SCAN+U", "program": "dft", "energy_above_hull_meV_per_atom": 33}, "notes_on_the_results": {"notes": ["By their coarse meshes of k-points, the list's energies can be several meV off.", "The crystal's relaxation moved far from the starting structure.", "Another structure of this formula, one built by analogy with a form of Ag₂NiFeF₇, in space group Cmmm, lies 30 meV per atom below the crystal.", "This is the lowest state found from 12 collinear starts. The list's distances and energies, per Fe, are from rougher runs with fewer k-points, on the structure relaxed from parallel spins. With the two compared states relaxed and with the full k-points, the best other state whose large spins aren't parallel lies 2.0 meV per Fe higher. The list leaves out further states, from −40 up.", "The electrons with a U may settle in several states, and this is the lowest that a search found in this cell."]}}